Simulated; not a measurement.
{"formula": "Y8SiSe4S3", "space_group": "R-3m", "property": "plasma frequency and Fermi velocity", "method": {"name": "r²SCAN", "program": "The DFT code and BoltzTraP2 26.3.1", "known_error": "In our tests on 28 metals, its plasma frequencies missed the measured ones by 13% in the median and were mostly too high, most of all in the magnets Fe and FeSn, at 1.7 and 2.6 times the measured."}, "notes": ["BoltzTraP2 interpolated the bands from 1156 irreducible k-points. The sums over the Fermi surface are at 300 K, without spin–orbit coupling. The plasma frequency is Drude's, unscreened. All electrons are taken to have one mean free path λ, which isn't calculated. Correlations that make electrons heavier are left out."], "structure": {"cell": {"a": 8.004, "c": 19.969}, "sites": [["Y", "6c", 0, 0, 0.2576], ["Y", "18h", 0.1656, 0.8344, 0.0766], ["Si", "3a", 0, 0, 0], ["Se", "3b", 0, 0, 0.5], ["Se", "9d", 0.5, 0, 0.5], ["S", "9e", 0.5, 0, 0]], "relaxed_in": "r²SCAN", "starting_structure": "a calculated one from the Alexandria database"}, "values": {"plasma_frequency_eV": 3.6, "rms_fermi_velocity_1e5_m_per_s": 5.6, "resistivity_times_mean_free_path_1e-16_ohm_m2": 23.1, "lowest_plasma_frequency_eV": 3.05, "highest_plasma_frequency_eV": 3.85, "resistivity_times_mean_free_path_along_best_axis_1e-16_ohm_m2": 20.3, "resistivity_times_mean_free_path_along_worst_axis_1e-16_ohm_m2": 32.0}, "ground_state": {"method": "r²SCAN", "program": "dft", "energy_above_hull_meV_per_atom": 3, "magnetic_order": "none"}, "notes_on_the_results": {"notes": ["The plasma frequency is 3.85 eV in the ab plane and 3.05 along c, with a root mean square of 3.60. On their own k-mesh, these sums have 0.37 states per eV and atom at the Fermi level.", "The resistivity times λ is 20.3 × 10⁻¹⁶ Ω m² in the ab plane and 32.0 along c, with a harmonic mean of 23.1."]}, "run_times": {"this_property": ["r²SCAN single point with band energies, 9 runs (16 atoms, 5×5×5 k-mesh): from 6 s (bands at 32 k-points) to 72 s (bands at 1,156 k-points) on 16 vCPUs, summing to 4.4 min.", "BoltzTraP2, band interpolation and Boltzmann transport, 5 runs (16 atoms): from 4 s (6 bands, 32 irreducible k-points) to 9 s (7 bands, 1,156 irreducible k-points) on 4 vCPUs (AMD EPYC), summing to 25 s.", "Together these used 72 vCPU-minutes."]}}